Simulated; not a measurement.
{"formula": "Ca2MgPuO6", "space_group": "P2_1/c", "property": "effective masses", "method": {"name": "r²SCAN without spin–orbit coupling or phonons, as the bare bands' conductivity masses, averaged over each edge's carriers at 300 K", "program": "The DFT code and BoltzTraP2 26.3.1"}, "notes": ["A carrier's mass is the harmonic mean over directions.", "The distance to the next band is the least at one k-point, among the states within 0.1 eV of the edge.", "A density-of-states mass is that of one band with both spins which would hold as many carriers.", "The moments are held in their order, which a real crystal may have lost at 300 K. Another order, even of nearly the same energy, can halve or double a heavy mass.", "In reality an actinide's 5f bands are much changed by spin–orbit coupling and by correlation, which are left out, so the figures for any edge that is made of them are only a rough guide.", "Coordinates of k are in the reciprocal axes of the conventional cell.", "The remaining notes are on the crystal's structure and ground state.", "A partly filled 5f shell has several states in r²SCAN, and a calculation can end in one that is up to 0.1 eV per atom above the lowest, with another gap and another ranking of the magnetic orders.", "r²SCAN puts the filled 5f levels of plutonium too high and the empty ones too low, so the real gap may be much wider than r²SCAN's, as it was by 1.5 to 2 eV in our tests of three dioxides.", "r²SCAN can choose the wrong magnetic order, or give one to a crystal that really has none."], "caution": "Some of these results are doubtful; see the notes after them.", "structure": {"cell": {"a": 5.55, "b": 5.715, "c": 9.67, "beta": 124.79}, "sites": [["Ca", "4e", 0.2336, 0.0547, 0.7476], ["Mg", "2a", 0, 0, 0], ["Pu", "2d", 0.5, 0, 0.5], ["O", "4e", 0.1482, 0.196, 0.448], ["O", "4e", 0.244, 0.7053, 0.4417], ["O", "4e", 0.3597, 0.0411, 0.2527]], "relaxed_in": "r²SCAN", "starting_structure": "a calculated one from the Alexandria database"}, "values": {"electron_mass_mₑ": 12, "electron_masses_by_direction_mₑ": {"at 10° from a": 9.8, "at 10° from the normal to the ab plane": 13, "along b": 16}, "electron_density_of_states_mass_mₑ": 6.0, "effective_density_of_conduction_states_at_300_K_per_cm3": 3.7e+20, "conduction_bottom_at": "Γ", "distance_to_the_next_conduction_band_of_its_spin_eV": 0.0, "distance_to_the_conduction_bottom_of_the_other_spin_eV": 0.63, "hole_mass_mₑ": 4.5, "hole_masses_by_direction_mₑ": {"along b": 3.1, "at 10° from the normal to the ab plane": 3.6, "at 10° from a": 16}, "hole_density_of_states_mass_mₑ": 3.5, "effective_density_of_valence_states_at_300_K_per_cm3": 1.6e+20, "valence_top_at": "zone-boundary point k = (0.5, 0, 0)", "distance_to_the_next_valence_band_of_its_spin_eV": 0.0, "distance_to_the_valence_top_of_the_other_spin_eV": 1.26}, "ground_state": {"method": "r²SCAN", "program": "dft", "energy_above_hull_meV_per_atom": 31, "magnetic_order": "ferromagnetic"}, "notes_on_the_results": {"notes": ["HSE06 puts the conduction bottom at zone-boundary point k = (0.5, 0, 0), so the electrons' masses may differ from these.", "The gap of these bands, 0.69 eV, is well under HSE06's, 2.52, so their edges may be other states than the real ones, or have other shapes.", "The remaining notes are on the crystal's structure and ground state.", "The ground state's moments on plutonium are the spins alone, without the orbital moments that spin–orbit coupling brings. The real moments on plutonium, and their order, may be quite different, or they may vanish.", "Spin–orbit coupling takes the ground state's largest spin moment from 2.02 to 0.03 μB."], "on_the_method": {"known_error": "We have no test on magnets or on bands as narrow as its electrons' and holes', whose masses depend strongly on the functional, and whose real carriers often hop as small polarons."}}, "run_times": {"this_property": ["r²SCAN single point with band energies, 5 runs (20 atoms, 192 k-points, spin-polarised): from 57 s (bands at 67 k-points) to 2.8 min (bands at 320 k-points) on 16 vCPUs, summing to 10 min.", "BoltzTraP2, band interpolation and Boltzmann transport (20 atoms, 6 bands, 368 irreducible k-points): 5 s on 4 vCPUs (AMD EPYC).", "Together these used 2.8 vCPU-hours."]}}